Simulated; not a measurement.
{"formula": "TiNiPtAl", "space_group": "F-43m", "property": "relaxed structure and formation energy", "method": {"name": "r²SCAN", "program": "dft", "known_error": "On alloys and other crystals with few anions or none in our tests, it missed measured formation enthalpies by 0.05 eV per atom and volumes by 1.5% on average. Its competing phases and elements may have used any of our builds. Put on one zero, their energies agreed within 0.13 meV per atom in nine of ten, but about one magnetic run in fifty ended in another state."}, "notes": ["A learned potential took the relaxation's first steps, and DFT finished it. No distortion of lower symmetry was looked for, except any that an order of spins or orbitals brings, so the crystal may be unstable against one.", "The values with spin–orbit coupling rest on a further run, with no atom moved. All the others leave it out.", "The hull is built from a list of measured and predicted phases of these elements, in the same method. Most of those were relaxed by a learned potential and then loosely by DFT, which in a few left the potential's cell as it was.", "In our tests the cohesive energies of 22 transition metals missed by 0.4 eV per atom on average, and a compound carries its elements' errors in proportion.", "The states at the Fermi level are averaged over about 0.1 eV.", "The formation energy is relative to ω-Ti (lower in r²SCAN than its usual form), ferromagnetic fcc Ni, fcc Pt and fcc Al.", "Our list of phases has no other structure of this formula, so none was compared."], "values": {"formation_energy_eV_per_atom": -0.839, "energy_above_hull_meV_per_atom": 7, "cohesive_energy_eV_per_atom": 5.49, "band_gap_eV": 0.0, "states_at_fermi_level_per_eV_per_atom": 0.79, "unenhanced_sommerfeld_coefficient_mJ_per_K2_per_mol_of_atoms": 1.86, "density_g_per_cm3": 9.81, "volume_Å3_per_atom": 13.91, "magnetic_order": "none", "formation_energy_with_spin_orbit_eV_per_atom": -0.835, "band_gap_with_spin_orbit_eV": 0.0, "states_at_fermi_level_with_spin_orbit_per_eV_per_atom": 0.78, "dimensions_of_bonding": 3, "is_polar": false, "nearest_neighbours_Å": {"Ni–Al": 2.62, "Ti–Ni": 2.62, "Ti–Pt": 2.62}, "neighbours": {"Ti": "4 Ni at 2.62 Å, 4 Pt at 2.62 Å and 6 Al at 3.03 Å", "Ni": "4 Ti at 2.62 Å, 4 Al at 2.62 Å and 6 Pt at 3.03 Å", "Pt": "4 Ti at 2.62 Å, 4 Al at 2.62 Å and 6 Ni at 3.03 Å", "Al": "4 Ni at 2.62 Å, 4 Pt at 2.62 Å and 6 Ti at 3.03 Å"}, "lowest_mixture_of_other_formulas": [{"formula": "Ni2TiAl", "space_group": "Fm-3m", "share_of_atoms": 0.5, "formation_energy_eV_per_atom": -0.636, "structure_is_from": "the Materials Project"}, {"formula": "PtAl", "space_group": "P2_13", "share_of_atoms": 0.25, "formation_energy_eV_per_atom": -1.11, "structure_is_from": "the Materials Project"}, {"formula": "TiPt", "space_group": "P2_1/m", "share_of_atoms": 0.25, "formation_energy_eV_per_atom": -1.005, "structure_is_by_analogy": true}], "energy_above_that_mixture_meV_per_atom": 7}, "structure": {"cell": {"a": 6.06}, "sites": [["Ti", "4a", 0, 0, 0], ["Ni", "4c", 0.25, 0.25, 0.25], ["Pt", "4d", 0.75, 0.75, 0.75], ["Al", "4b", 0.5, 0.5, 0.5]], "relaxed_in": "r²SCAN", "before_relaxation": {"source": "a calculated one from the Open Quantum Materials Database", "space_group": "F-43m", "cell": {"a": 6.093}, "sites": [["Ti", "4a", 0, 0, 0], ["Ni", "4c", 0.25, 0.25, 0.25], ["Pt", "4d", 0.75, 0.75, 0.75], ["Al", "4b", 0.5, 0.5, 0.5]]}}, "notes_on_the_results": {"notes": ["No lower state came from starting with parallel or opposed spins. The first, coarse run had moments, which died in the relaxation."]}, "run_times": {"relaxation_and_ground_state": ["The learned potential PET-OMat, first guess at the structure, which DFT may not use (4 atoms): 12 s on 4 vCPUs (AMD EPYC).", "r²SCAN single point, 7 runs: from 4 s (4 atoms, 8×8×8 k-mesh, light settings) to 24 s (8 atoms, 256 k-points, spin-polarised, light settings) on 4 vCPUs (AMD EPYC), summing to 71 s.", "r²SCAN relaxation, 3 runs (4 atoms, 4 steps): from 11 s (9×9×9 k-mesh, spin-polarised) to 18 s (16×16×16 k-mesh) on 4 vCPUs (AMD EPYC), summing to 42 s.", "r²SCAN single point with band energies (4 atoms, 9×9×9 k-mesh, bands at 132 k-points): 8 s on 4 vCPUs (AMD EPYC).", "r²SCAN single point with density of states (4 atoms, 14×14×14 k-mesh): 10 s on 4 vCPUs (AMD EPYC).", "r²SCAN+SOC single point with density of states (4 atoms, 14×14×14 k-mesh): 16 s on 16 vCPUs (AMD EPYC).", "Together these used 14 vCPU-minutes."]}}